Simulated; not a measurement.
{"material": "perovskite SrZrO₃ with 2 Bi for Sr and 1 Sr vacancy in 8 formula units, in the lowest arrangement found, stress-free", "wanted": "its permittivity, soft modes and gap, as a capacitor's dielectric", "series": ["perovskite SrMO₃ with 2 Bi for Sr and 1 Sr vacancy in 8 formula units, in the lowest arrangement found, stress-free: M changes", "perovskite SrZrO₃ with 2 M for Sr and 1 Sr vacancy in 8 formula units, in the lowest arrangement found, stress-free: M changes", "perovskite AZrO₃ with 2 Bi for A and 1 A vacancy in 8 formula units, in the lowest arrangement found, stress-free: A changes"], "method": "Plane-wave PAW DFT in VASP 6.6.1 (a patched build, r10), at 0 K and without spin, in a neutral periodic cell, Sr₅Bi₂Zr₈O₂₄. It has a cutoff of 600 eV, mostly the GW potentials, a correction for Pulay stress, and 8 k-points, moved a quarter of a step off Γ. The learned potential PET-MAD relaxed all 6 distinct arrangements of the added and missing atoms. It then searched for distortions from 190 shaken starts, and PBEsol relaxed its lowest 6 minima and went on from the lowest. The arrangements had two searches, of which the second and longer favoured symmetric ones, and replaced the first only if PBEsol put it 3 meV per formula unit lower. Each functional relaxed the atoms and the lattice itself, and went on downhill wherever a vibration at Γ was unstable, alone or with a strain, whose stiffness was taken from the learned potential. So only distortions with this cell's period were tried. Force constants are by central differences: along all 114 directions in PBEsol, and along the soft and polar ones (21 in r²SCAN+rVV10 and 22 in the LDA) in the others, with PBEsol's between the rest. Optical permittivities and Born charges are by perturbation theory, which VASP doesn't have for meta-GGAs. So each permittivity that is labelled r²SCAN+rVV10 has that functional's structure and forces, but PBEsol's optical part and Born charges on that structure. For fields of 1 MV/cm, the atoms are relaxed at fixed strain under the field's forces on their zero-field Born charges, with the symmetry that the field leaves. Gaps are on a finer mesh through Γ. A hybrid's is for the r²SCAN+rVV10 structure, as PBEsol's gap there plus the hybrid's change from it on a coarse mesh. The dielectric-dependent hybrid is PBE0 with its share of exact exchange set to 1 over PBEsol's mean optical permittivity there.", "definitions": "Permittivities are relative and at fixed strain, for one domain with classical ions at 0 K, and have no part from moving walls, hopping defects or carriers. a, b and c are the conventional axes of the ideal perovskite structure, as this cell deforms them. Where it shears them, values along a, b and c are along the three perpendicular directions that lie nearest to them. A mean is a third of the trace. A numerical range is for every force constant being 0.1 eV/Å² stiffer or softer, and a permittivity is given as over a value where a direction that carries a dipole is too flat to resolve. The permittivity between two fields is the change in electric displacement over the change in field, each applied to the relaxed cell. An axis's soft mode is the lowest transverse vibration that gives at least a tenth of the ions' permittivity along it, or else the one that gives most. Where several give about a tenth, a slight change in the forces can change which that is. A negative frequency is an imaginary one. A polar distortion is one that allows a polarisation which the ions on their ideal sites wouldn't, and may be only a dopant's off-centring. Shifts are from the nearest ideal sites, less the anions' mean shift. Their polarisation has no part from the electrons, and includes that of the atoms that move around a dopant or vacancy, which isn't ferroelectricity. Space groups hold within 0.012 Å, and coordinations are Hoppe's effective ones. A cell's framework is the bonds of the cations on Zr's sites, up to 1.3 times each one's mean length. The cell counts as its phase while it keeps most of the ideal framework's bonds, gains few others, and keeps roughly its shape, so it may be tilted, distorted, or rebuilt around a dopant.", "known_errors": ["Against measurements, where the first method is judged by marks that were set beforehand. In these checks alone, a cell with any polar distortion counts as having a 1/ε of 0, since none of the measured crystals is ferroelectric.", "1/ε of zirconates, hafnates, scandates and like perovskites at room temperature, in r²SCAN+rVV10, PBEsol and the LDA: 22 values are off by a mean 10%, 13% and 11%, or with signs −2.5%, −8% and −2.3% (mark 20%). That passes.", "1/ε between undoped oxides or their axes, in r²SCAN+rVV10, PBEsol and the LDA: 20 changes are off by 23%, 24% and 26% of their mean size (mark 50%); the sign is right in 20, 20 and 20 of 20 (mark 80%). That passes. Scored again afterwards, with each polar cell's own permittivity: 20 changes are off by 24%, 26% and 26% of their mean size; the sign is right in 20, 19 and 20 of 20.", "1/ε with doping or alloying, in rutile, perovskites and MgO, where Al in rutile has only a sign, in r²SCAN+rVV10, PBEsol and the LDA: 7 changes are off by 132%, 122% and 136% of their mean size (mark 50%); the sign is right in 8, 5 and 7 of 10 (mark 80%). That misses. Scored again afterwards, with each polar cell's own permittivity: 7 changes are off by 62%, 72% and 63% of their mean size; the sign is right in 8, 6 and 7 of 10.", "The permittivity in a field has no check against measurements for such oxides.", "Undoped oxides' soft modes at room temperature, in r²SCAN+rVV10, PBEsol and the LDA: 11 values are off by a mean 17%, 27% and 15%, or with signs −14%, −27% and −9% (mark 15%). That misses.", "Undoped oxides' lattice constants at room temperature, in r²SCAN+rVV10, PBEsol and the LDA: 12 values are off by a mean 0.2%, 0.3% and 1.2%, or with signs −0.2%, −0.3% and −1.2% (mark 0.5%). That passes.", "Undoped oxides' optical permittivity, which for the first method is PBEsol's on its structure, in r²SCAN+rVV10, PBEsol and the LDA: 7 values are off by a mean 15%, 16% and 15%, or with signs 15%, 16% and 15% (mark 10%). That misses.", "Undoped oxides' gaps, mostly optical ones, in HSE06, the dielectric-dependent hybrid, r²SCAN+rVV10, PBEsol and the LDA: 18 values are off by a mean 8%, 6%, 29%, 42% and 40%, or with signs −2.6%, 3.0%, −29%, −42% and −40% (mark 10%); 11 changes are off by 38%, 20%, 38%, 48% and 43% of their mean size (mark 50%); the sign is right in 10, 11, 10, 9 and 10 of 11 (mark 80%). That passes.", "A ferroelectric cell's permittivity is that of one frozen domain. So a dopant or strain that makes it more polar can lower it here, and yet raise it at room temperature, by bringing the Curie point nearer. No such permittivity has a check against measurements.", "A finer k-mesh moved a soft mode's force constant by up to 0.1 eV/Å² in rutile, anatase and SrTiO₃, which is about 3% of a permittivity of 100, and 30% of one of 1,000. Equivalent axes can differ by as much. Four cases were repeated whole on finer meshes, which moved their gaps by under 1%.", "In the first 63 repeats in Quantum ESPRESSO, with other potentials, PBEsol's 1/ε differed by a median 3%. Soft crystals differed more: KTaO₃'s permittivity was about 330 here and 2,500 there, and BaO's 109 and 75.", "A doped cell is one arrangement, and not an average over them. So the arrangement, and the cell's shape, can decide the sign of a change, and of a trend with the share.", "The learned potential slightly favours polar forms. Of the first 135 cells that were searched again from another seed, two ended lower, by 1 and 4 meV per formula unit. "], "doubts": ["Some of these results are doubtful; see the notes after them."], "static_permittivity_along_a_b_c": {"r²SCAN+rVV10": [46.7, 31.1, 37.5], "PBEsol": [50.8, 35.4, 41.0]}, "mean_static_permittivity": {"r²SCAN+rVV10": 38.4, "PBEsol": 42.4}, "principal_static_permittivities": {"r²SCAN+rVV10": [29.6, 39.0, 46.7], "PBEsol": [33.2, 43.2, 50.8]}, "optical_permittivity_along_a_b_c": {"PBEsol on the r²SCAN+rVV10 structure": [5.14, 4.85, 4.99], "PBEsol": [5.16, 4.86, 5.01]}, "along a (the most polarisable axis in PBEsol)": {"static_permittivity's_numerical_range": {"r²SCAN+rVV10": [44.5, 49.3], "PBEsol": [48.2, 54.0]}, "permittivity_between_fields_of_±1_MV_per_cm": {"r²SCAN+rVV10": 46.7, "PBEsol": 51.1}, "polarisation_gained_in_each_field_uC_per_cm2": {"r²SCAN+rVV10": [4.04, 4.04], "PBEsol": [4.44, 4.44]}, "energy_stored_in_each_field_J_per_cm3": {"r²SCAN+rVV10": [2.01, 2.01], "PBEsol": [2.22, 2.22]}}, "its_share_of_the_ions'_permittivity": {"r²SCAN+rVV10": [0.12, 0.19, 0.12], "PBEsol": [0.1, 0.17, 0.2]}, "the_cell's_lowest_and_highest_optical_vibration_per_cm": {"PBEsol": [51, 787]}, "gap_eV": {"r²SCAN+rVV10": 3.97, "PBEsol": 3.45, "HSE06": 4.81, "dielectric-dependent hybrid": 5.16}, "dielectric-dependent_hybrid's_share_of_exact_exchange": 0.2, "space_group": {"r²SCAN+rVV10": "Pm, with a polar distortion", "PBEsol": "Pm, with a polar distortion", "LDA": "Pm, with a polar distortion"}, "a_b_c_A": {"r²SCAN+rVV10": [4.086, 4.088, 4.112], "PBEsol": [4.076, 4.077, 4.102]}, "angles_deg": {"r²SCAN+rVV10": [90.2, 90.0, 90.0], "PBEsol": [90.3, 90.0, 90.0]}, "volume_per_formula_unit_A3": {"r²SCAN+rVV10": 68.68, "PBEsol": 68.16}, "mean_polar_shift_of_Zr_along_a_b_c_A": {"r²SCAN+rVV10": [0.0, 0.024, -0.047], "PBEsol": [0.0, 0.024, -0.049]}, "polarisation_of_the_ions'_shifts_by_formal_charges_uC_per_cm2": {"r²SCAN+rVV10": 10.0, "PBEsol": 10.4}, "mean_angle_at_the_anions_that_join_octahedra_deg": {"r²SCAN+rVV10": 154.4, "PBEsol": 154.0}, "what_explains_them_in_r²SCAN+rVV10": {"by_element": {"Sr": {"mean_bond_A": 2.661, "shortest_bond_A": 2.483, "coordination": 7.9, "largest_shift_A": 0.23, "mean_PBEsol_born_charge_along_a_b_c_e": [2.51, 2.57, 2.61]}, "Bi": {"mean_bond_A": 2.343, "shortest_bond_A": 2.26, "coordination": 4.9, "largest_shift_A": 0.49, "mean_PBEsol_born_charge_along_a_b_c_e": [5.04, 3.4, 4.24]}, "Zr": {"mean_bond_A": 2.095, "shortest_bond_A": 2.023, "coordination": 5.9, "largest_shift_A": 0.13, "mean_PBEsol_born_charge_along_a_b_c_e": [5.92, 5.83, 5.73]}, "O": {"largest_shift_A": 0.58, "mean_PBEsol_born_charge_along_a_b_c_e": [-2.92, -2.76, -2.81]}}, "framework's_bonds": {"ideal": 48, "lost": 0, "new": 0}, "valence_edge": {"over_the_mean_potential_at_the_oxygen_cores_eV": 122.03, "elements'_shares": {"O": 0.81, "Bi": 0.17}}, "conduction_edge": {"over_the_mean_potential_at_the_oxygen_cores_eV": 126.0, "elements'_shares": {"Zr": 0.67, "Bi": 0.13, "O": 0.13, "Sr": 0.07}}}, "changes": {"from": "perovskite SrZrO₃, stress-free", "1000 over the mean static permittivity": {"r²SCAN+rVV10": -3.1, "PBEsol": -3.2, "methods_agree_on_the_sign": "yes"}, "the permittivity between fields of ±1 MV/cm along the most polarisable axis": {"r²SCAN+rVV10": 10.8, "PBEsol": 11.7, "methods_agree_on_the_sign": "yes"}, "the gap, in eV": {"r²SCAN+rVV10": -0.33, "PBEsol": -0.31, "HSE06": -0.54, "dielectric-dependent hybrid": -0.61, "methods_agree_on_the_sign": "yes"}}, "r²SCAN+rVV10_structure": {"cell_A": [[8.172, 0.0, 0.0], [0.0, 8.175, -0.014], [0.0, -0.014, 8.223]], "fractional_positions": {"Sr": "0.0000 0.9980 0.4908; 0.0000 0.5038 0.5122; 0.5000 0.0082 0.9799; 0.5000 0.0158 0.4820; 0.5000 0.5098 0.9998", "Bi": "0.0000 0.4390 0.9925; 0.5000 0.5541 0.4829", "Zr": "0.2504 0.2513 0.2511; 0.2504 0.2462 0.7437; 0.2439 0.7548 0.2409; 0.2434 0.7529 0.7545; 0.7496 0.2513 0.2511; 0.7496 0.2462 0.7437; 0.7561 0.7548 0.2409; 0.7566 0.7529 0.7545", "O": "0.1933 0.2414 0.9991; 0.0000 0.2800 0.2964; 0.2412 0.0004 0.3007; 0.2940 0.2860 0.5017; 0.0000 0.2261 0.6924; 0.2979 0.9981 0.7206; 0.2970 0.7750 0.9992; 0.0000 0.7303 0.2748; 0.2805 0.5015 0.2193; 0.2560 0.6989 0.5035; 0.0000 0.7878 0.7197; 0.1901 0.4987 0.7902; 0.8067 0.2414 0.9991; 0.5000 0.2162 0.2006; 0.7588 0.0004 0.3007; 0.7060 0.2860 0.5017; 0.5000 0.2755 0.8049; 0.7021 0.9981 0.7206; 0.7030 0.7750 0.9992; 0.5000 0.7623 0.2937; 0.7195 0.5015 0.2193; 0.7440 0.6989 0.5035; 0.5000 0.6826 0.7280; 0.8099 0.4987 0.7902"}}, "notes_on_the_results": {"doubts": ["In r²SCAN+rVV10, PBEsol and the LDA the cell is polar, so its permittivity may be a frozen ferroelectric's, and far from that at room temperature."]}, "run_times": ["a search with the learned potential PET-MAD (39 atoms): 202 s on 16 vCPUs (AMD EPYC).", "a search with the learned potential PET-MAD (39 atoms): 256 s on 32 vCPUs (Intel Xeon).", "PBEsol relaxation in VASP, 7 runs (39 atoms): 275 to 657 s each on 32 vCPUs (AMD EPYC, Intel Xeon).", "PBEsol forces on displaced atoms in VASP, 8 runs (39 atoms): 1,049 to 1,886 s each on 32 vCPUs (AMD EPYC, Intel Xeon).", "r²SCAN+rVV10 relaxation in VASP (39 atoms): 837 s on 32 vCPUs (AMD EPYC).", "PBEsol permittivity and Born charges by perturbation theory in VASP, 2 runs (39 atoms): 1,474 to 1,935 s each on 32 vCPUs (AMD EPYC).", "r²SCAN+rVV10 forces on displaced atoms in VASP, 6 runs (39 atoms): 803 to 1,535 s each on 32 vCPUs (AMD EPYC, Intel Xeon).", "r²SCAN+rVV10 relaxation under constant forces in VASP, 2 runs (39 atoms): 1,330 to 1,491 s each on 32 vCPUs (AMD EPYC).", "r²SCAN+rVV10 levels on a fine mesh in VASP (39 atoms): 1,048 s on 32 vCPUs (AMD EPYC).", "PBEsol relaxation under constant forces in VASP (39 atoms): 345 s on 32 vCPUs (Intel Xeon).", "PBEsol levels on a fine mesh in VASP, 2 runs (39 atoms): 580 to 674 s each on 32 vCPUs (AMD EPYC, Intel Xeon).", "LDA relaxation in VASP (39 atoms): 269 s on 32 vCPUs (AMD EPYC).", "LDA forces on displaced atoms in VASP, 3 runs (39 atoms): 404 to 1,822 s each on 32 vCPUs (AMD EPYC, Intel Xeon).", "LDA permittivity and Born charges by perturbation theory in VASP (39 atoms): 4,348 s on 32 vCPUs (Intel Xeon).", "LDA relaxation under constant forces in VASP (39 atoms): 304 s on 32 vCPUs (AMD EPYC).", "LDA levels on a fine mesh in VASP (39 atoms): 524 s on 32 vCPUs (Intel Xeon).", "HSE06 single point in VASP (39 atoms): 1,006 s on 32 vCPUs (AMD EPYC).", "dielectric-dependent hybrid single point in VASP (39 atoms): 769 s on 32 vCPUs (Intel Xeon)."]}